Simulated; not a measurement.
{"formula": "Rh2AuSn2", "space_group": "P4/mbm", "property": "relaxed structure and formation energy", "method": {"name": "r²SCAN", "program": "our DFT code", "known_error": "On alloys and other crystals with few anions or none in our tests, it missed measured formation enthalpies by 0.05 eV per atom and volumes by 1.5% on average. Its competing phases and elements may have used any of our builds. Put on one zero, their energies agreed within 0.13 meV per atom in nine of ten, but about one magnetic run in fifty ended in another state."}, "notes": ["A learned potential took the relaxation's first steps, and DFT finished it. No distortion of lower symmetry was looked for, except any that an order of spins or orbitals brings, so the crystal may be unstable against one.", "The values with spin–orbit coupling rest on a further run, with no atom moved. All the others leave it out. In our tests on six compounds, our DFT code and VASP differed by 0.01 eV per atom on average in the coupling's effect on the formation energy.", "The hull is built from a list of measured and predicted phases of these elements, in the same method. Most of those were relaxed by a learned potential and then loosely by DFT, which in a few left the potential's cell as it was.", "In our tests the cohesive energies of 22 transition metals missed by 0.4 eV per atom on average, and a compound carries its elements' errors in proportion.", "The states at the Fermi level are averaged over about 0.1 eV.", "The formation energy is relative to fcc Rh, fcc Au and grey Sn.", "Our list of phases has no other structure of this formula, so none was compared.", "r²SCAN puts grey tin, the reference for Sn, about 0.1 eV per atom too far below white tin, the metal (against the real difference in Mehl et al., arXiv:2010.07168). So a metal's formation energy can be about 0.1 eV too high for each Sn atom, as our fit to measured intermetallics also finds, with a wide scatter. That changes its energy above the hull only where elemental Sn is a competing phase."], "values": {"formation_energy_eV_per_atom": -0.33, "energy_above_hull_meV_per_atom": 61, "cohesive_energy_eV_per_atom": 4.49, "band_gap_eV": 0.0, "states_at_fermi_level_per_eV_per_atom": 0.49, "unenhanced_sommerfeld_coefficient_mJ_per_K2_per_mol_of_atoms": 1.16, "density_g_per_cm3": 12.09, "volume_Å3_per_atom": 17.59, "magnetic_order": "none", "formation_energy_with_spin_orbit_eV_per_atom": -0.319, "band_gap_with_spin_orbit_eV": 0.0, "states_at_fermi_level_with_spin_orbit_per_eV_per_atom": 0.5, "dimensions_of_bonding": 3, "is_polar": false, "nearest_neighbours_Å": {"Rh–Sn": 2.65, "Rh–Au": 2.88}, "neighbours": {"Rh": "6 Sn (2 at 2.65 and 4 at 2.73 Å), 2 Au at 2.88 Å and 3 Rh (1 at 2.99 and 2 at 3.15 Å)", "Au": "4 Rh at 2.88 Å, 2 Au at 3.15 Å and 8 Sn at 3.23 Å", "Sn": "6 Rh (2 at 2.65 and 4 at 2.73 Å), 2 Sn at 3.15 Å and 4 Au at 3.23 Å"}, "lowest_mixture_of_other_formulas": [{"formula": "RhSn", "space_group": "Pnma", "share_of_atoms": 0.8, "formation_energy_eV_per_atom": -0.488, "structure_is_by_analogy": true}, {"formula": "Au", "share_of_atoms": 0.2}], "energy_above_that_mixture_meV_per_atom": 61}, "structure": {"cell": {"a": 7.469, "c": 3.153}, "sites": [["Rh", "4g", 0.1414, 0.6414, 0], ["Au", "2a", 0, 0, 0], ["Sn", "4h", 0.3426, 0.8426, 0.5]], "relaxed_in": "r²SCAN", "before_relaxation": {"source": "a calculated one from the Alexandria database", "space_group": "P4/mbm", "cell": {"a": 7.509, "c": 3.207}, "sites": [["Rh", "4g", 0.1412, 0.6412, 0], ["Au", "2a", 0, 0, 0], ["Sn", "4h", 0.3421, 0.8421, 0.5]]}}, "notes_on_the_results": {"notes": ["The RhSn in the mixture lies 27 meV per atom below a measured form, which is in space group P2_13 (COD 1538742).", "No lower state came from starting with parallel spins."]}, "run_times": {"relaxation_and_ground_state": ["The learned potential PET-MAD, first guess at the structure, which DFT may not use (10 atoms): 13 s on 4 vCPUs (AMD EPYC).", "Our DFT code, r²SCAN single point, 5 runs (10 atoms): from 10 s (192 k-points, light settings) to 18 s (192 k-points, spin-polarised, light settings) on 4 vCPUs (AMD EPYC), summing to 80 s.", "Our DFT code, r²SCAN relaxation (10 atoms, 216 k-points, 4 steps): 22 s on 4 vCPUs (AMD EPYC).", "Our DFT code, r²SCAN relaxation (10 atoms, 500 k-points, 5 steps): 14 s on 16 vCPUs (AMD EPYC).", "Our DFT code, r²SCAN single point with band energies (10 atoms, 252 k-points, bands at 148 k-points): 10 s on 16 vCPUs (AMD EPYC).", "Our DFT code, r²SCAN single point with density of states (10 atoms, 108 k-points, 864-point k-mesh for the density of states): 21 s on 4 vCPUs (AMD EPYC).", "Our DFT code, r²SCAN+SOC single point with density of states (10 atoms, 108 k-points, 864-point k-mesh for the density of states): 21 s on 16 vCPUs (AMD EPYC).", "Together these used 21 vCPU-minutes."]}}